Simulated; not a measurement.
{"formula": "KCo2Se3", "space_group": "P2_1/m", "property": "altermagnetism and spin splitting", "method": {"name": "r²SCAN", "program": "dft", "known_error": "Its classing of a given order agreed with a second analysis for all 137 antiferromagnets in our tests, so it is as sure as the calculated order and structure."}, "notes": ["These values belong to the calculated collinear order, which may well not be the real one, and another order would have others.", "The remaining notes are on the crystal's structure and ground state.", "A non-collinear magnetic order, of which none was calculated, may be lower.", "r²SCAN's large moments can open a gap in a chalcogenide or pnictide of Fe, Co or Ni that is really a metal, as FeSe is, though a real gap may also be over twice as wide.", "r²SCAN can choose the wrong magnetic order, or give one to a crystal that really has none."], "caution": "The crystal's structure or ground state is in some doubt; see the notes after the results.", "structure": {"cell": {"a": 8.346, "b": 3.676, "c": 9.773, "beta": 118.2}, "sites": [["K", "2e", 0.0255, 0.25, 0.2505], ["Co", "2e", 0.4817, 0.25, 0.1482], ["Co", "2e", 0.5131, 0.25, 0.592], ["Se", "2e", 0.3453, 0.25, 0.8743], ["Se", "2e", 0.6807, 0.25, 0.4367], ["Se", "2e", 0.7213, 0.25, 0.859]], "relaxed_in": "r²SCAN", "starting_structure": "a calculated one from the Open Quantum Materials Database"}, "values": {"is_altermagnet": false, "largest_spin_moment_within_a_sphere_μB": 2.14}, "ground_state": {"method": "r²SCAN", "program": "dft", "energy_above_hull_meV_per_atom": 49, "magnetic_order": "antiferromagnetic"}, "notes_on_the_results": {"notes": ["In the calculated order, spins are opposed in half of the Co2–Co2 pairs at 2.51 Å. An element's sites are numbered as they come in the structure. The real crystal's pattern can be another.", "It isn't an altermagnet, since a translation takes one spin's atoms to the other's, which makes the two spins' bands the same at every k-point. None of the orders that were searched is one.", "The remaining notes are on the crystal's structure and ground state.", "In its magnetic order, a distortion strains the crystal by up to 1.6% and shifts atoms by up to 0.06 Å, which is averaged out in the structure that is given."]}}